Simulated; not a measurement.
{"material": "amorphous Al₆₁Ba₃₉ oxynitride with 17% N", "family": "amorphous high-κ oxides", "design": {"base": "Al", "second": "Ba", "second_percent": 39, "third": null, "third_percent": 0, "fourth": null, "fourth_percent": 0, "nitrogen": 17}, "nominal_atomic_percent": {"Al": 27.69, "Ba": 17.71, "N": 9.28, "O": 45.32}, "method": "One cell of this glass, which learned potentials quenched from the melt and DFT then relaxed. One cell's values scatter about the glass's. Springs kept the hot anions from pairing. So fast a quench leaves more disorder than a real glass has, and the composition may really crystallise or unmix. VASP then calculated the cells in r²SCAN+rVV10 at one k-point, without spin. A cell counts as relaxed if no force is over 0.15 eV/Å. A learned potential proposes how the ions follow a strain or a field, and directions in which it slides are pinned. That can leave one cell's modulus a fifth too high. The moduli are Voigt's averages, an upper bound. Neighbours are counted within 1.32 times the cation's usual distance to its three nearest anions, and their means are over the cations. The mean bond length averages each kind of bond's median. The formation energy is from the elements' crystals and molecules, whose runs had their own cutoff and k-meshes, with no correction. The electrons' responses are plain r²SCAN's. The spectrum is of independent electrons on a finer mesh, with the empty bands raised by HSE06's shift. Tauc's line is fitted where α is 30,000 to 200,000 per cm, and no gap is given where it ends well below the cells' lowest transitions. The index is at 633 nm, from ε∞ in a finite field, with that spectrum's dispersion.", "check_against_measurements": {"summary": "Against measurements on dense films and bulk glasses of oxides and oxynitrides, this method's mean error, and its root-mean-square error in a change, were: density 1% low and 5% (45 cases); Young's modulus 18% low and 21% (29 cases); index 1% high and 3% (34 cases); dielectric constant κ 3% low and 37% (76 cases); Tauc gap 13% low and 23% (31 cases, and 1 with no value). Over amorphous materials of all sorts, they were 1% high and 2% for 50 bond lengths, and 1% high and 13% for 53 coordination numbers. No formation energy or thermal conductivity was compared.", "properties": {"density": {"bar": "met", "least_change_taken_as_resolved": "12%"}, "Young's modulus": {"bar": "missed, with an error in a change of 21% (23% among films), against a bar of 11% and 64% for predicting no change", "least_change_taken_as_resolved": "26%"}, "refractive index": {"bar": "missed, with an error in a change of 4.1% among films, against a bar of 3.5% and 19% for predicting no change", "least_change_taken_as_resolved": "7%"}, "dielectric constant κ": {"bar": "missed, with an error in a change of 37% (45% among films), against a bar of 15% and 90% for predicting no change", "least_change_taken_as_resolved": "57%"}, "Tauc gap": {"bar": "missed, with an error in a change of 23%, against a bar of 9% and 39% for predicting no change", "least_change_taken_as_resolved": "26%"}, "mean bond length": {"bar": "missed, with an error in a change of 2.7% among films, against a bar of 2% and 22% for predicting no change", "least_change_taken_as_resolved": "4%"}, "mean coordination number": {"bar": "missed, with an error in a change of 13% (15% among films), against a bar of 10% and 69% for predicting no change", "least_change_taken_as_resolved": "17%"}}}, "atoms_in_the_cell": {"Al": 27, "Ba": 17, "N": 9, "O": 44}, "density_g_per_cm3": 4.298, "youngs_modulus_gpa": 83.009, "mean_coordination": 5.159, "mean_bond_length_angstrom": 2.331, "formation_energy_ev_per_atom": -2.838, "static_dielectric_constant": 11.906, "refractive_index": 1.828, "tauc_gap_ev": 4.247, "bulk_modulus_gpa": 75.41, "shear_modulus_gpa": 31.525, "electronic_dielectric_constant": 3.245, "hse06_gap_between_levels_at_gamma_ev": 3.667, "failures": [], "structure_from_the_learned_potential": {"cubic_cell_side_angstrom": 11.476, "positions_angstrom": {"Al": [[9.725, 5.852, 2.831], [5.378, 5.275, 5.619], [4.76, 10.043, 1.998], [2.635, 0.89, 2.643], [3.511, 7.301, 2.645], [8.953, 2.38, 1.481], [6.953, 2.428, 10.433], [7.433, 4.492, 1.251], [7.377, 9.442, 7.689], [1.638, 9.041, 8.379], [8.092, 4.514, 4.222], [8.919, 0.362, 10.66], [2.421, 3.774, 9.859], [6.011, 0.024, 0.282], [9.915, 8.669, 1.524], [11.036, 4.42, 8.279], [7.834, 11.134, 2.706], [4.685, 2.836, 0.75], [4.673, 7.65, 7.828], [8.497, 10.311, 5.633], [2.455, 5.917, 7.892], [5.011, 4.595, 3.269], [10.034, 9.188, 9.62], [8.229, 4.554, 10.338], [3.022, 6.405, 5.025], [0.969, 7.397, 2.673], [5.513, 4.899, 8.541]], "Ba": [[1.79, 3.942, 1.987], [4.167, 0.252, 8.992], [11.119, 0.163, 7.392], [11.21, 7.923, 5.931], [2.084, 9.651, 0.267], [3.635, 9.941, 5.548], [10.956, 3.852, 5.24], [7.141, 7.928, 3.8], [8.285, 6.247, 7.408], [11.039, 0.008, 3.051], [0.597, 1.326, 10.614], [7.204, 8.344, 11.181], [0.111, 6.275, 10.823], [7.312, 2.141, 7.247], [2.809, 2.702, 6.413], [4.666, 6.072, 11.338], [5.657, 1.426, 4.124]], "N": [[4.527, 6.874, 6.052], [5.699, 4.13, 1.686], [8.852, 4.218, 2.515], [4.927, 8.284, 2.25], [6.73, 3.942, 9.429], [8.114, 3.206, 0.14], [5.503, 1.608, 11.145], [3.569, 5.661, 3.398], [2.869, 7.639, 8.458]], "O": [[6.494, 5.355, 4.174], [2.186, 7.164, 1.388], [4.663, 10.322, 0.205], [0.038, 8.803, 2.256], [1.541, 0.398, 1.362], [1.94, 10.443, 9.415], [1.018, 3.819, 11.073], [6.221, 4.675, 6.958], [8.086, 1.403, 9.53], [9.082, 7.227, 2.012], [11.157, 2.813, 7.574], [10.153, 10.937, 9.757], [10.187, 10.469, 5.326], [9.752, 4.886, 9.495], [1.979, 5.603, 6.18], [2.51, 2.223, 9.042], [3.769, 2.144, 2.124], [7.39, 10.696, 4.349], [9.142, 5.968, 4.519], [4.709, 3.751, 4.858], [7.968, 11.028, 7.155], [11.407, 8.481, 8.766], [0.014, 5.936, 2.833], [1.635, 1.59, 3.943], [1.444, 9.694, 6.741], [8.916, 9.924, 2.146], [3.582, 3.881, 11.277], [8.061, 8.636, 6.193], [7.601, 5.81, 0.013], [5.688, 6.643, 8.922], [4.472, 0.812, 6.368], [9.865, 1.141, 0.54], [6.196, 11.142, 2.048], [3.633, 10.932, 3.047], [2.128, 7.741, 4.026], [7.554, 10.876, 11.223], [1.213, 5.0, 8.822], [8.4, 1.298, 2.752], [10.633, 5.552, 7.001], [8.437, 8.729, 8.936], [3.705, 4.744, 8.593], [5.629, 9.186, 7.837], [8.435, 3.304, 5.371], [10.036, 8.535, 11.258]]}}, "structure_relaxed_by_dft": {"cubic_cell_side_angstrom": 11.457, "positions_angstrom": {"Al": [[9.711, 5.842, 2.852], [5.386, 5.239, 5.608], [4.707, 10.036, 1.988], [2.602, 0.908, 2.623], [3.493, 7.298, 2.627], [8.921, 2.362, 1.493], [6.95, 2.425, 10.422], [7.456, 4.493, 1.251], [7.392, 9.403, 7.692], [1.643, 9.04, 8.336], [8.094, 4.471, 4.222], [8.895, 0.35, 10.639], [2.416, 3.795, 9.866], [5.974, 0.021, 0.278], [9.889, 8.659, 1.546], [11.049, 4.421, 8.232], [7.783, 11.102, 2.718], [4.677, 2.845, 0.744], [4.694, 7.64, 7.786], [8.486, 10.294, 5.625], [2.441, 5.926, 7.899], [5.006, 4.577, 3.25], [10.039, 9.167, 9.607], [8.209, 4.544, 10.304], [3.058, 6.399, 5.01], [0.967, 7.403, 2.694], [5.501, 4.896, 8.531]], "Ba": [[1.783, 3.941, 2.023], [4.148, 0.231, 8.993], [11.152, 0.153, 7.38], [11.196, 7.928, 5.898], [2.0, 9.632, 0.244], [3.702, 9.915, 5.552], [10.988, 3.808, 5.181], [7.075, 7.891, 3.83], [8.305, 6.188, 7.333], [10.994, 0.039, 3.039], [0.573, 1.345, 10.572], [7.207, 8.33, 11.187], [11.421, 6.17, 10.897], [7.254, 2.095, 7.229], [2.782, 2.713, 6.451], [4.685, 6.074, 11.329], [5.609, 1.427, 4.111]], "N": [[4.588, 6.871, 5.998], [5.724, 4.104, 1.679], [8.878, 4.185, 2.519], [4.917, 8.277, 2.237], [6.689, 3.943, 9.445], [8.134, 3.21, 0.134], [5.491, 1.617, 11.124], [3.578, 5.658, 3.365], [2.891, 7.656, 8.384]], "O": [[6.501, 5.304, 4.161], [2.154, 7.168, 1.386], [4.602, 10.324, 0.198], [0.015, 8.806, 2.309], [1.512, 0.407, 1.343], [1.901, 10.457, 9.372], [1.002, 3.811, 11.086], [6.2, 4.619, 6.955], [8.091, 1.42, 9.515], [9.067, 7.205, 2.016], [11.228, 2.818, 7.528], [10.134, 10.915, 9.739], [10.174, 10.472, 5.302], [9.724, 4.85, 9.421], [2.033, 5.579, 6.175], [2.516, 2.234, 9.052], [3.753, 2.149, 2.11], [7.34, 10.651, 4.359], [9.111, 5.946, 4.526], [4.685, 3.741, 4.839], [7.977, 10.993, 7.16], [11.397, 8.477, 8.718], [0.018, 5.939, 2.876], [1.581, 1.675, 3.883], [1.471, 9.704, 6.694], [8.856, 9.895, 2.142], [3.564, 3.91, 11.286], [8.084, 8.61, 6.184], [7.632, 5.807, 0.015], [5.695, 6.638, 8.891], [4.486, 0.847, 6.387], [9.832, 1.108, 0.562], [6.155, 11.116, 2.041], [3.596, 10.936, 3.055], [2.153, 7.734, 4.023], [7.509, 10.855, 11.175], [1.206, 5.021, 8.848], [8.343, 1.29, 2.763], [10.661, 5.538, 6.943], [8.443, 8.681, 8.941], [3.691, 4.755, 8.611], [5.636, 9.181, 7.8], [8.456, 3.278, 5.386], [10.061, 8.54, 11.262]]}}, "run_times": ["melt and quench on the learned potential PET-MAD-S 1.6 (with VASP's single points, to correct its pressure), 6 runs (97 to 99 atoms): 3,490 to 7,146 s each on 4 vCPUs (AMD EPYC, Intel Xeon).", "r²SCAN+rVV10 relaxation in VASP, 6 runs (97 to 99 atoms): 329 to 2,813 s each on 16 vCPUs (AMD EPYC, Intel Xeon).", "r²SCAN response to a field in VASP, 4 runs (97 to 99 atoms): 958 to 1,613 s each on 16 vCPUs (AMD EPYC, Intel Xeon).", "r²SCAN+rVV10 force constants in VASP, 4 runs (97 to 99 atoms): 617 to 825 s each on 16 vCPUs (AMD EPYC).", "r²SCAN+rVV10 elastic constants in VASP, 6 runs (97 to 99 atoms): 789 to 2,409 s each on 16 vCPUs (AMD EPYC, Intel Xeon).", "HSE06 levels in VASP, 4 runs (97 to 99 atoms): 201 to 242 s each on 16 vCPUs (AMD EPYC).", "r²SCAN optical spectrum in VASP, 4 runs (97 to 99 atoms): 497 to 1,144 s each on 16 vCPUs (AMD EPYC, Intel Xeon)."]}